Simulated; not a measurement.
{"formula": "SrFeO3", "space_group": "P2_1/m", "property": "band gap", "method": {"name": "HSE06, without phonons or spin–orbit coupling", "program": "dft", "known_error": "In our tests on 44 magnetic insulators of 3d metals, HSE06 missed the measured gap, mostly an edge of absorption, by 0.7 eV on average, and was usually too wide."}, "notes": ["HSE06 can hold up moments and open a false gap in a compound that is really a metal, as many with one d electron or a mixed valence are.", "Coordinates of k are in the reciprocal axes of the conventional cell.", "The remaining notes are on the crystal's structure and ground state.", "r²SCAN+U can choose the wrong magnetic order, or give one to a crystal that really has none."], "values": {"band_gap_eV": 1.52, "gap_type": "indirect", "valence_top_at": "zone-boundary point k = (0.5, 0.5, −0.5)", "conduction_bottom_at": "zone-boundary point k = (0.5, 0, 0)", "least_direct_gap_eV": 1.93, "least_direct_gap_at": "Γ", "sizes_of_the_largest_moments_within_atomic_spheres_μB": {"Fe": 3.1, "O": 0.15}}, "measured": ["Measured on SrFeO3 (Pm-3m): band gap 0.0 eV (film, ellipsometry).", "Measured on SrFeO3 (Pm-3m): ordered moment 2.96 μB (for Fe, at 2 K, by neutron diffraction, on a single crystal).", "Measured on SrFeO3 (Pm-3m): ordered moment 0.3 μB (for O, approximate value, neutron diffraction).", "Measured on SrFeO3 (cubic perovskite, Pm-3m): ordered moment 2.96 μB (single crystal, for Fe, 2 K, single-crystal neutron diffraction).", "Measured on SrFeO3 (cubic perovskite, Pm-3m): ordered moment 2.7 μB (for Fe, spiral order, near-stoichiometric oxygen)."], "structure": {"cell": {"a": 6.062, "b": 3.799, "c": 6.856, "beta": 110.68}, "sites": [["Sr", "2e", -0.0003, 0.25, 0.2528], ["Fe", "2e", 0.4959, 0.25, 0.8214], ["O", "2e", 0.2043, 0.25, 0.6394], ["O", "2e", 0.518, 0.25, 0.1268], ["O", "2e", 0.7943, 0.25, 0.8452]], "relaxed_in": "r²SCAN+U (U = 2.5 eV on Fe)", "starting_structure": "a calculated one from the Alexandria database"}, "ground_state": {"method": "r²SCAN+U", "program": "dft", "energy_above_hull_meV_per_atom": 135, "band_gap_eV": 0.53, "magnetic_order": "antiferromagnetic"}, "notes_on_the_results": {"notes": ["The remaining notes are on the crystal's structure and ground state.", "The crystal lies 135 meV per atom above another structure of this formula, one from the Materials Project in space group Pm-3m."]}, "run_times": {"this_property": ["HSE06 single point with band energies (10 atoms, 48 k-points, bands at 7 k-points, spin-polarised): 30 s on 16 vCPUs (Intel Xeon)."]}}